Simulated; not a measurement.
{"title": "The resistivity that dilute Ni adds to VSi2", "method": "Plane-wave PAW DFT in our DFT code, at 570 eV with a Fermi–Dirac smearing of 0.1 eV. In a small cell of 72 sites, r²SCAN relaxed each defect from one or more shaken starts with no symmetry, and the lowest end was searched for lower electronic and magnetic states in each functional but LAK, which is run without spin, and only where r²SCAN finds no moment. A moment that gains under 0.01 eV is dropped. That form, and up to two within 0.2 eV of it, were then relaxed with their symmetry held in a large cell of 243 sites at the crystal's own lattice, which chose between them. The resistivity is that of a lone defect in the infinite metal, to all orders in the large cell's self-consistent potential (on 4×4×4 k-points), and is averaged over its equivalent sites and orientations. One at.% is one defect for each 100 of the crystal's atoms. PBEsol, RPBE and LAK take the same structure, scaled to their own volume of the crystal. It's the cold, dilute limit, with no phonons, clusters or Kondo effect, and with no spin–orbit coupling unless that is named.", "our tests": "In our r²SCAN tests on about ten symmetric defects in six good metals, a denser mesh or a smearing of 0.04 eV changed the resistivity by at most 2%, and a cell of half the size by at most 4% (or 5% for one very weak scatterer). On 28 impurities' places, about twice as many fresh starts of the same kinds found nothing lower by more than about 0.01 eV, but other kinds of start often did. The functionals' spread is no bound on the error. Where H, B, C, N, O, F, P, S, Cl or Ar stands for a host atom, it was also searched from farther off that site. That found a lower form or pair at about one site in five, as their records say. Other guests had that search only in a few roomy hosts. About 600 of the searched sites also had a wider search in VASP, which led to a still lower form or pair at about 4% of them, so some of the rest probably have one too.", "lab check": "This method passed its lab check on elemental metals. The main method differed from the measured residual resistivities of 67 solutes and vacancies, in 12 elemental metals, by 30% on average, where our limit for passing is 35%. The 6 vacancies were off by a factor of 1.6 on average (5 too high), and the 12 solutes in cobalt by a factor of 1.6 on average (11 too low). The worst was a magnetic solute, too low by a factor of 4.9 in r²SCAN, but within a quarter in three other functionals. The main method differed from 6 less certain values, among them Ru's only two, by a factor of 2.3 on average. We found no measurement for Rh, Ir or a compound.", "host": {"formula": "VSi2", "structure": "C40", "space group": "P6_222 (180)", "a, b and c in r²SCAN, Å": [4.529, 4.529, 6.33]}, "defects": [{"defect": "Ni on the V site", "the added resistivity in the dilute limit, in µΩ·cm per at.%, as a mean over directions": {"r²SCAN": 74.1, "PBEsol": 68.5, "RPBE": 71.7, "LAK": 79.0}, "the methods' range, as % of their mean": 14, "that resistivity along each axis, in r²SCAN": {"a": 92.0, "c": 38.4}, "that resistivity from the small cell, in r²SCAN": {"relaxed": 74.6, "with the host's atoms left on their sites": 76.0}, "the relaxed defect, in r²SCAN": {"nearest atoms' distances from it, Å (and those of their sites in the perfect crystal)": ["4 Si at 2.49 (2.49)", "4 Si at 2.63 (2.60)", "2 Si at 2.69 (2.64)", "4 V at 3.09 (3.10)"], "largest move of a host atom, Å": 0.05, "swelling of the crystal at a fixed number of sites, Å³, from the stress": -1.7, "Bader charge, e": -0.19, "host atoms' median Bader charges, e": {"V": 0.88, "Si": -0.44}}, "search": {"starts": 1}, "doubts": ["Some of these results are doubtful; see the notes after them."], "notes_on_the_results": {"doubts": ["Defects add very much in this crystal, as they do in semimetals. The value is only the slope at vanishing concentration, with the pure, cold crystal's Fermi level. A whole at.% would shift and blur the bands, and may add far less, as it may at room temperature."]}}, {"defect": "Ni on the Si site", "the added resistivity in the dilute limit, in µΩ·cm per at.%, as a mean over directions": {"r²SCAN": 54.3, "PBEsol": 48.7, "RPBE": 50.2, "LAK": 59.6}, "the methods' range, as % of their mean": 20, "that resistivity along each axis, in r²SCAN": {"a": 64.8, "c": 33.1}, "that resistivity from the small cell, in r²SCAN": {"relaxed": 53.3, "with the host's atoms left on their sites": 59.9}, "the relaxed defect, in r²SCAN": {"nearest atoms' distances from it, Å (and those of their sites in the perfect crystal)": ["2 Si at 2.37 (2.48)", "1 Si at 2.44 (2.59)", "2 Si at 2.47 (2.63)", "2 V at 2.55 (2.48)", "1 V at 2.67 (2.61)", "2 V at 2.67 (2.62)"], "largest move of a host atom, Å": 0.16, "swelling of the crystal at a fixed number of sites, Å³, from the stress": 0.0, "Bader charge, e": -0.52, "host atoms' median Bader charges, e": {"V": 0.88, "Si": -0.44}}, "search": {"starts": 1}, "doubts": ["Some of these results are doubtful; see the notes after them."], "notes_on_the_results": {"doubts": ["Defects add very much in this crystal, as they do in semimetals. The value is only the slope at vanishing concentration, with the pure, cold crystal's Fermi level. A whole at.% would shift and blur the bands, and may add far less, as it may at room temperature."]}}], "where it sits": {"about": "Each place's energy over the lowest one's, in eV, with any host atom that it replaces returned to the crystal. Vibrations are left out, and this doesn't say how much dissolves. The energies depend on the host's chemical potentials, and are given at the two outer bounds, where one of its own point defects costs nothing. A compound that forms a second phase first can stop an eV or more short of either. A functional is left out if those defects lack it, or if in it they would form by themselves. A place that is lowest at both bounds is lowest at any composition, and otherwise these don't settle it.", "at the bound that is rich in V": {"on the V site": {"r²SCAN": 1.92, "PBEsol": 1.96, "RPBE": 1.86}, "on the Si site": {"r²SCAN": 0.0, "PBEsol": 0.0, "RPBE": 0.0}}, "at the bound that is rich in Si": {"on the V site": {"r²SCAN": 0.0, "PBEsol": 0.0, "RPBE": 0.0}, "on the Si site": {"r²SCAN": 3.34, "PBEsol": 3.36, "RPBE": 3.0}}, "halfway between those": {"on the V site": {"r²SCAN": 0.0, "PBEsol": 0.0, "RPBE": 0.0}, "on the Si site": {"r²SCAN": 0.71, "PBEsol": 0.7, "RPBE": 0.57}}}, "series": ["The resistivity of Ni in place of an atom in conductors for wiring (those whose own defects typically add over 60 µΩ·cm per at.%)", "The resistivity of foreign atoms on the V site of VSi2", "The resistivity of foreign atoms on the Si site of VSi2"], "structures, in r²SCAN": {"crystal": {"primitive vectors, Å": [[4.5288, 0.0, 0.0], [-2.2644, 3.9221, 0.0], [0.0, 0.0, 6.3297]], "atoms, Å": ["V -1.1322 1.961 1.0549", "V 1.1322 1.961 5.2747", "V 2.2644 0 3.1648", "Si 2.2644 2.6445 3.1648", "Si -1.158 3.2833 5.2747", "Si 1.158 3.2833 1.0549", "Si 0 1.2775 3.1648", "Si 3.4224 0.6388 5.2747", "Si 1.1064 0.6388 1.0549"], "supercell, in primitive vectors": [[3, 0, 0], [0, 3, 0], [0, 0, 3]]}, "Ni on the V site": {"place in the crystal, Å": [-1.132, 1.961, 1.055], "nearest atoms, from there": ["Ni 0 0 0", "Si 1.117 -0.654 2.131", "Si -0.008 1.295 -2.131", "Si -1.117 0.654 2.131", "Si 0.008 -1.295 -2.131", "Si 2.279 -1.323 -0.015", "Si -0.006 2.635 0.015", "Si -2.279 1.323 -0.015", "Si 0.006 -2.635 0.015", "Si 2.332 1.347 0", "Si -2.332 -1.347 0", "V 2.258 -0.005 -2.106", "V 1.125 1.958 2.106", "V -1.125 -1.958 2.106", "V -2.258 0.005 -2.106", "Si -1.13 3.23 2.115", "Si 2.232 -2.593 -2.115", "Si -2.232 2.593 -2.115", "Si 1.13 -3.23 2.115", "Si 3.385 0.68 2.112", "Si 2.282 2.591 -2.112", "Si -3.385 -0.68 2.112", "Si -2.282 -2.591 -2.112", "V 3.376 -1.94 2.098", "V 0.008 3.894 -2.098", "V -3.376 1.94 2.098", "V -0.008 -3.894 -2.098"]}, "Ni on the Si site": {"place in the crystal, Å": [2.264, 2.645, 3.165], "nearest atoms, from there": ["Ni 0 -0.039 0", "Si -1.066 0.606 -2.016", "Si 1.066 0.606 2.016", "Si 0 2.4 0", "Si -2.137 -1.279 -0.009", "Si 2.137 -1.279 0.009", "V -1.159 -0.685 2.181", "V 1.159 -0.685 -2.181", "V -2.309 1.31 0.02", "V 2.309 1.31 -0.02", "V 0 -2.71 0", "Si -1.111 1.905 2.107", "Si 1.111 1.905 -2.107", "Si 1.131 -1.991 2.102", "Si -1.131 -1.991 -2.102", "V -1.126 3.242 -2.098", "V 1.126 3.242 2.098", "V -3.4 -0.691 -2.11", "V 3.4 -0.691 2.11", "Si -1.162 -3.28 2.12", "Si 1.162 -3.28 -2.12", "Si -3.429 0.639 2.12", "Si 3.429 0.639 -2.12", "V -1.123 -0.681 -4.211", "V 1.123 -0.681 4.211"]}}, "run_times": ["r²SCAN relaxation of the perfect crystal in our DFT code (9 atoms): 11 s on 8 vCPUs (AMD EPYC).", "r²SCAN relaxations from several starts, without symmetry, in our DFT code, 2 runs (72 atoms): 330 to 560 s each on 16 vCPUs (AMD EPYC, Intel Xeon).", "r²SCAN search for lower electronic states in our DFT code, 2 runs (72 atoms): 279 to 792 s each on 16 vCPUs (AMD EPYC, Intel Xeon).", "PBEsol stresses of the perfect crystal, for its volume, in our DFT code (9 atoms): 23 s on 8 vCPUs (AMD EPYC).", "PBEsol search for lower electronic states in our DFT code, 2 runs (72 atoms): 130 to 144 s each on 16 vCPUs (AMD EPYC).", "RPBE stresses of the perfect crystal, for its volume, in our DFT code (9 atoms): 23 s on 8 vCPUs (AMD EPYC).", "RPBE search for lower electronic states in our DFT code, 2 runs (72 atoms): 188 to 216 s each on 16 vCPUs (Intel Xeon, Intel Xeon 6975P-C).", "r²SCAN relaxation in our DFT code, 2 runs (243 atoms): 645 to 722 s each on 16 vCPUs (Intel Xeon, Intel Xeon 6975P-C).", "r²SCAN residual resistivity in our DFT code, 5 runs (72 to 243 atoms): 129 to 726 s each on 16 vCPUs (AMD EPYC, Intel Xeon, Intel Xeon 6975P-C).", "PBEsol residual resistivity in our DFT code (243 atoms): 727 s on 16 vCPUs (AMD EPYC).", "RPBE residual resistivity in our DFT code, in which at least one calculation stopped for want of memory, 2 runs: 111 to 937 s each on 16 vCPUs (Intel Xeon, Intel Xeon 6975P-C).", "RPBE residual resistivity in our DFT code, 2 runs (243 atoms): 43 to 47 s each on one H100.", "LAK stresses of the perfect crystal, for its volume, in our DFT code (9 atoms): 27 s on 8 vCPUs (AMD EPYC).", "LAK residual resistivity in our DFT code, in which at least one calculation stopped for want of memory, 2 runs: 84 to 203 s each on 16 vCPUs (AMD EPYC 9R45, Intel Xeon 6975P-C).", "LAK residual resistivity in our DFT code, 2 runs (243 atoms): 54 to 59 s each on one H100.", "r²SCAN single point on the perfect supercell in our DFT code, 2 runs (72 to 243 atoms): 14 to 76 s each on 16 vCPUs (AMD EPYC).", "PBEsol single point on the perfect supercell in our DFT code (243 atoms): 58 s on 16 vCPUs (AMD EPYC).", "RPBE single point on the perfect supercell in our DFT code (243 atoms): 62 s on 16 vCPUs (AMD EPYC).", "r²SCAN stresses of the perfect crystal, for its volume, in our DFT code (9 atoms): 35 s on 8 vCPUs (AMD EPYC).", "r²SCAN residual resistivity in our DFT code, in which at least one calculation stopped for want of memory: 200 s on 16 vCPUs (AMD EPYC).", "r²SCAN residual resistivity in our DFT code (243 atoms): 51 s on one H100.", "PBEsol residual resistivity in our DFT code, in which at least one calculation stopped for want of memory: 77 s on 16 vCPUs (AMD EPYC).", "PBEsol residual resistivity in our DFT code (243 atoms): 45 s on one H100."]}